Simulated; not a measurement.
{"formula": "CuAlTe2", "space_group": "I-42d", "property": "the gap in a hybrid made for molecules, with unscreened exchange at long range", "method": {"name": "a long-range corrected hybrid, starting from the crystal as relaxed in r²SCAN+rVV10", "program": "dft", "settings": {"hybrid": "LC-wPBE"}, "run_in": "LC-ωPBE", "as_run": ["The DFT code calculated the crystal as relaxed in r²SCAN+rVV10, with no atom moved, in LC-ωPBE, which has no exact exchange at short range and 100% at long range, on PBE."], "in_general": "CAM-B3LYP (Yanai et al., 2004) and LC-ωPBE (Vydrov and Scuseria, 2006) lack a crystal's screening. Spin–orbit coupling and zero-point motion are left out. Allowing for those, in our tests CAM-B3LYP's gaps were 1 to 3 eV too wide in semiconductors and main-group oxides, and LC-ωPBE's 4 to 5, reaching 5 and 7 with partly filled d shells. CAM-B3LYP was within about 1 eV in alkali halides and alkaline-earth fluorides. The DFT code gives the levels and the moments. Our own scripts find the band edges, taking levels between the k-mesh's points from a like hybrid of shorter range.", "caveats": ["Spin–orbit coupling, which is left out, may narrow this gap. In our tests on 257 tellurides, pooled over methods from PBE and r²SCAN to hybrids and G₀W₀, it took 0.2 eV off the gap in the median, and up to 0.6."]}, "notes": ["The DFT code calculated the crystal as relaxed in r²SCAN+rVV10, with no atom moved, in LC-ωPBE, which has no exact exchange at short range and 100% at long range, on PBE."], "structure": {"cell": {"a": 6.014, "c": 11.955}, "sites": [["Cu", "4a", 0, 0, 0], ["Al", "4b", 0, 0, 0.5], ["Te", "8d", 0.2408, 0.25, 0.125]], "relaxed_in": "r²SCAN+rVV10", "starting_structure": "a calculated one from the Materials Project"}, "values": {"band_gap_by_LC-ωPBE_in_eV": 6.5}, "notes_on_the_results": {"notes": ["Band gap (LC-ωPBE): 6.50 eV, direct, at Γ. Spin–orbit coupling, which is left out, may narrow this gap. In our tests on 257 tellurides, pooled over methods from PBE and r²SCAN to hybrids and G₀W₀, it took 0.2 eV off the gap in the median, and up to 0.6. r²SCAN+rVV10's own gap is 1.70 eV, and direct."]}, "run_times": {"this_calculation": ["LC-ωPBE single point (8 atoms, 75 k-points): 35 s on 16 vCPUs (AMD EPYC).", "The DFT code, double-range-separated hybrid single point with band energies (8 atoms, 75 k-points, bands at 4 k-points): 46 s on 16 vCPUs (AMD EPYC).", "Together these used 22 vCPU-minutes."]}}